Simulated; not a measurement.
{"formula": "CaYCu4Si4", "space_group": "P4/mmm", "property": "surface energy and work function", "of": {"face": "(0 0 1)", "termination": "half a plane of Ca, with Si at 1.19 Å beneath it as cut"}, "method": {"name": "r²SCAN on a slab", "program": "dft", "known_error": "In our r²SCAN tests, work functions were 0.2 eV too low on average and up to 0.7 (37 faces of 16 crystals), and five elements' mean surface energies within 21% of measurement; compounds' are untested."}, "notes": ["The surface stress is rough: in our test on one face of a metal, it went from 0.8 to 1.9 N/m with the mesh and the thickness.", "The cut leaves half of one plane on each side, and a face that ends in a whole plane can have very different values.", "The cut breaks 25.1 Ca–Cu (3.19 Å), 25.1 Ca–Si (3.06 Å) and 6.3 Si–Si (2.37 Å) bonds per nm², for the two new faces together.", "The slab is bare and stoichiometric. A learned potential (PET-OMat) chose its cut and starting positions, from which r²SCAN relaxed it. A reconstruction may have been missed, and no other thickness was tried."], "values": {"surface_energy_J_per_m2": 1.62, "work_function_eV": 2.82, "tensile_surface_stress_averaged_over_directions_N_per_m": 0.1, "outer_atoms_move_out_from_slab_middle_A": {"Ca": -0.27}}, "structure": {"cell": {"a": 3.989, "c": 9.918}, "sites": [["Ca", "1a", 0, 0, 0], ["Y", "1d", 0.5, 0.5, 0.5], ["Cu", "4i", 0, 0.5, 0.251], ["Si", "2g", 0, 0, 0.3819], ["Si", "2h", 0.5, 0.5, 0.1196]], "relaxed_in": "r²SCAN", "starting_structure": "a calculated one, made by putting other elements into a structure from the Materials Project or the Crystallography Open Database and relaxing it with the learned potential PET-OMat", "slab": {"atoms": 40, "thickness_A": 19.8, "surface_cell": {"a": 3.99, "b": 7.98, "gamma": 90.0}}}, "ground_state": {"method": "r²SCAN", "program": "dft", "energy_above_hull_meV_per_atom": 0, "magnetic_order": "none"}, "notes_on_the_results": {"notes": ["Another cut of this face gives 1.61 J/m², as the mean of its two sides."]}, "run_times": {"this_property": ["The learned potential PET-OMat, first guess at the structure, which DFT may not use (10 atoms): 10 s on 4 vCPUs (AMD EPYC).", "The learned potential PET-OMat, screening and relaxations of candidate slabs, 3 runs (at most 112 atoms): from 26 s (1 face) to 3.3 min (13 faces) on 16 vCPUs (Intel Xeon), summing to 4.4 min.", "r²SCAN relaxation in a fixed cell, 4 runs (cell with vacuum): from 28 s (40 atoms, 50 k-points, 4 steps) to 75 s (30 atoms, 40 k-points, 4 steps) on 16 vCPUs, summing to 3.1 min.", "r²SCAN single point, 8 runs: from 7 s (10 atoms, 1,372 k-points) to 1.8 min (50 atoms, 56 k-points, cell with vacuum) on 16 vCPUs, summing to 4.2 min.", "Together these used 3.1 vCPU-hours.", "These runs were for 4 cuts of its faces together."]}}